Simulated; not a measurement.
{"formula": "In4As3P", "space_group": "Pmm2", "property": "self-trapping of a carrier as a small polaron", "of": {"carrier": "hole"}, "method": {"name": "r²SCAN+rVV10 supercell at one k-point, searched from several distortions in PBEsol, with the carrier's self-interaction avoided by taking its energy from an orbital of the distorted, neutral cell and its forces from a run with a twentieth of it", "program": "VASP 6.6.1, with our DFT code for the permittivities", "known_error": "In 34 cases in oxides and halides, of which only three were free holes, it agreed with measurement on whether a carrier traps itself."}, "notes": ["Only a few of the crystal's bonds and sites were distorted, so a trap elsewhere isn't ruled out."], "caution": "The crystal's structure or ground state is in some doubt; see the notes after the results.", "structure": {"cell": {"a": 4.264, "b": 8.531, "c": 6.032}, "sites": [["In", "1a", 0, 0, 0], ["In", "1b", 0, 0.5, 0.0151], ["In", "2h", 0.5, 0.2559, 0.4998], ["As", "1c", 0.5, 0, 0.2544], ["As", "2g", 0, 0.2536, 0.7538], ["P", "1d", 0.5, 0.5, 0.2532]], "relaxed_in": "r²SCAN+rVV10", "starting_structure": "a calculated one from the Materials Project"}, "values": {"trapping_energy_eV": 0.0}, "ground_state": {"method": "r²SCAN+rVV10", "program": "our DFT code", "energy_above_hull_meV_per_atom": 2, "magnetic_order": "none"}, "notes_on_the_results": {"notes": ["The supercell has 48 atoms, and its images lie 10.4 Å apart. In that cell, at one mean-value k-point, away from Γ, VASP relaxed four starting distortions with PBEsol, in which none bound the hole, and then the likeliest of them with r²SCAN+rVV10. In r²SCAN+rVV10, at that k-point, the undistorted cell's highest filled orbital is 59% on As, 29% on In and 12% on P, counting only what lies within spheres about the atoms.", "No self-trapped hole was found. From the likeliest starting structure it spread too far to count as localised in both functionals, even when the forces that it exerts on the atoms were artificially increased. So the trapping energy is given as 0. A large polaron, wider than the cell, isn't ruled out.", "A starting distortion around a single atom was calculated for As, In and P. A lower state may have been missed, since the starting structures covered one of the three sites of In.", "The remaining notes are on the crystal's structure and ground state.", "In r²SCAN+rVV10, a gap as narrow as this crystal's is often half the real one, or less."]}, "run_times": {"this_property": ["Our DFT code, r²SCAN single point, 2 runs (8 atoms): 10 s (54 k-points) and 20 s (180 k-points) on 4 vCPUs (AMD EPYC).", "Our DFT code, r²SCAN single point with band energies (8 atoms, 108 k-points, bands at 135 k-points): 10 s on 16 vCPUs (AMD EPYC).", "Our DFT code, r²SCAN single point with band energies, 2 runs (8 atoms, 108 k-points): 11 s (bands at 5 k-points) and 14 s (bands at 17 k-points) on 4 vCPUs (AMD EPYC).", "Our DFT code, r²SCAN DFPT permittivity and Born charges with their ground state (8 atoms, 54 k-points): 87 s on 16 vCPUs (AMD EPYC).", "Our DFT code, r²SCAN DFPT Γ-point phonons with their ground state (8 atoms, 54 k-points): 7.7 min on 16 vCPUs (AMD EPYC)."]}}